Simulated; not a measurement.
{"material": "Pm-3n Mo₃Si(100) on P6₃/mmc Hf(10-10)", "family": "joints between two conductors", "design": {"substrate": "Hf", "film": "Mo3Si", "fit": 1}, "method": "One abrupt interface between two stoichiometric slabs in vacuum, at 0 K, with the film strained to the substrate. Indices are on the axes of each space group's standard setting. Each crystal was relaxed beforehand in r²SCAN+rVV10 in VASP. The learned potential PET-MAD ranked its faces and endings, and with D3 chose the arrangement, and but for magnetic metals and some other magnets set the film's thinning and inner displacements and each slab's far face, which DFT holds as they are. r²SCAN+rVV10 in our DFT code (PAW, 480 eV, dipole correction) relaxed up to 6 Å on each side of the interface, and the same atoms of each slab alone, for up to three pairs of endings. The values are those of the pair with the highest work of separation less the cost of its two cuts, which is the potential's less what the bare slabs gain in DFT.", "check_against_measurements": {"summary": "The works were compared with published values for 30 pairs. The 6 pairs of solid elements, whose values rest on estimated surface energies, were 0.27 J/m² off (root mean square), but the 24 of a metal on a carbide, nitride or boride, mostly measured as liquid drops and then raised by 28% (the median by which the solid metals' calculated surface energies exceed their liquids' measured surface tensions), were 1.3 J/m² too high on average, and their differences hardly beat predicting none (1.15 against 1.26 J/m²). The work functions of 41 faces, nearly all of elements, were 0.31 eV off, and 0.11 eV too low on average. Works between other compounds, and the distance, are unchecked. About a fifth of the library was added after this comparison: most of its magnets, ordered alloys and semimetals, every crystal of over 24 atoms, and those with Pr, Nd or a noble gas.", "properties": {"work of separation": {"bar": "missed, with an error in a change of 1.18 J/m², against a bar of 0.45 and 1.44 for predicting no change", "least_change_taken_as_resolved": "1.45 J/m²"}, "contact potential": {"bar": "missed, with an error in a change of 0.41 eV, against a bar of 0.30 and 0.82 for predicting no change", "least_change_taken_as_resolved": "0.45 eV"}}}, "warnings": ["Nothing tests how far the two crystals would react in time, or whether this interface could be grown. Other faces, endings or oxygen contents can give very different values."], "substrate": {"formula": "Hf", "space_group": "P6_3/mmc", "lattice_lengths_A": [3.183, 3.183, 5.022], "face": "(10-10)", "cells_in_the_ending": 1, "outer_planes_before_relaxing": "Hf, Hf at 0.9 Å, Hf at 2.8 Å", "bare_work_function_eV": 3.94}, "film": {"formula": "Mo3Si", "space_group": "Pm-3n", "lattice_lengths_A": [4.884, 4.884, 4.884], "face": "(100)", "cells_in_the_ending": 1, "outer_planes_before_relaxing": "Mo, Mo₂Si at 1.2 Å, Mo at 2.4 Å", "on_the_relaxed_bare_face": "each element's outermost atom lies at a depth of 0.0 Å for Mo and 0.9 Å for Si", "note": "The lattice lengths are the unstrained crystal's, and the bare levels the strained film's.", "bare_work_function_eV": 4.13}, "fit": "2 cells of Mo₃Si(100) on 3 of Hf(10-10), with [010] along [0001], in 48.0 Å² and 70 atoms; the film is strained by +2.8% and −2.3% in the plane and +0.1% along its normal", "values": {"work_of_separation_J_per_m2": 5.04, "shortest_distance_across_A": 2.53, "contact_potential_eV": 0.19}, "standard_errors": {}, "definitions": {"work_of_separation_J_per_m2": "The energy to part the interface into two relaxed slabs, with the film still strained.", "shortest_distance_across_A": "The shortest distance between an atom of the substrate and one of the film.", "contact_potential_eV": "The film's work function less the substrate's, on the bare faces that join."}, "search": ["the learned potential PET-MAD, with D3's dispersion, relaxed 32 placings of 2 pairs of endings, and has a work of separation of 5.03 J/m² for this one", "Hf ends, before relaxing and in one cell of its face, in Hf, Hf at 0.9 Å, Hf at 2.8 Å", "Mo₃Si ends, before relaxing and in one cell of its face, in Mo, Mo₂Si at 1.2 Å, Mo at 2.4 Å"], "other_endings": ["in the same DFT with Mo₃Si ending in Mo₂Si, Mo at 1.2 Å, Mo₂Si at 2.4 Å, which ranks 0.85 J/m² behind: contact potential +0.75 eV and work of separation 4.33 J/m², with a bare work function of 4.70 eV for Mo₃Si and Si–Hf nearest across (its joined cell's furthest atom, of Si, moved 0.34 Å)"], "bonding": "shortest distance across 2.53 Å (Mo–Hf, the film's atom first); contacts within 1.17 times their covalent radii and 0.7 Å of both atoms' shortest: Mo–Hf 27.1 per nm² at 2.53–3.39 Å, Si–Hf 6.3 per nm² at 2.67–2.95 Å", "structure": {"cell_A": [[0.0, 5.022, 0.0], [-9.548, 0.0, 0.0], [0.0, 0.0, 38.4]], "symbols": "Hf Hf Hf Hf Hf Hf Hf Hf Hf Hf Hf Hf Hf Hf Hf Hf Hf Hf Hf Hf Hf Hf Hf Hf Hf Hf Hf Hf Hf Hf Mo Mo Si Mo Mo Mo Si Mo Mo Mo Si Mo Mo Mo Si Mo Mo Mo Si Mo Mo Mo Si Mo Mo Mo Si Mo Mo Mo Si Mo Mo Mo Si Mo Mo Mo Si Mo", "substrate_atoms": 30, "positions_from_the_learned_potential_A": [[-3.2, 3.77, 7.18], [-4.79, 1.26, 8.07], [-4.78, 3.77, 9.85], [-6.37, 1.26, 10.79], [-3.18, 3.77, 12.62], [-4.77, 1.26, 13.54], [-4.77, 3.76, 15.45], [-6.41, 1.25, 16.35], [-3.09, 3.76, 18.45], [-4.69, 1.25, 19.12], [-0.02, 3.77, 7.18], [-1.61, 1.26, 8.07], [-1.6, 3.77, 9.85], [-3.19, 1.26, 10.79], [-0.0, 3.77, 12.62], [-1.59, 1.26, 13.54], [-1.62, 3.76, 15.35], [-3.16, 1.25, 16.4], [-0.01, 3.76, 17.83], [-1.52, 1.25, 19.08], [-6.38, 3.77, 7.18], [-7.97, 1.26, 8.07], [-7.97, 3.77, 9.85], [-0.01, 1.26, 10.79], [-6.37, 3.77, 12.62], [-7.96, 1.26, 13.54], [-7.92, 3.76, 15.31], [-9.53, 1.25, 16.21], [-6.43, 3.76, 18.17], [-8.08, 1.25, 19.19], [-2.64, 0.04, 31.1], [-2.64, 2.45, 31.11], [-0.25, 1.24, 31.22], [-0.25, 3.76, 30.3], [-1.44, 1.25, 28.85], [-8.61, 1.25, 28.85], [-2.64, 3.76, 28.86], [-0.25, 3.76, 27.72], [-2.64, 5.02, 26.48], [-2.64, 2.5, 26.48], [-0.25, 1.25, 26.48], [-0.26, 3.76, 25.25], [-1.45, 1.25, 24.01], [-8.62, 1.25, 24.04], [-2.62, 3.76, 24.02], [-0.27, 3.76, 22.77], [-2.69, 0.0, 21.54], [-2.69, 2.49, 21.54], [-0.24, 1.25, 21.53], [-0.2, 3.76, 20.31], [-7.41, 0.04, 31.1], [-7.41, 2.45, 31.11], [-5.03, 1.24, 31.22], [-5.02, 3.76, 30.3], [-6.22, 1.25, 28.85], [-3.84, 1.25, 28.85], [-7.41, 3.76, 28.86], [-5.03, 3.76, 27.72], [-7.41, 5.02, 26.48], [-7.42, 2.5, 26.48], [-5.03, 1.25, 26.48], [-5.01, 3.76, 25.29], [-6.23, 1.24, 24.1], [-3.83, 1.25, 24.07], [-7.43, 3.76, 24.07], [-5.0, 3.76, 22.89], [-7.39, 5.02, 21.72], [-7.39, 2.49, 21.72], [-5.04, 1.25, 21.76], [-5.2, 3.76, 20.52]], "relaxed_positions_A": [[-3.2, 3.77, 7.18], [-4.79, 1.26, 8.07], [-4.78, 3.77, 9.85], [-6.37, 1.26, 10.79], [-3.18, 3.77, 12.62], [-4.77, 1.26, 13.54], [-4.77, 3.77, 15.48], [-6.42, 1.25, 16.37], [-3.07, 3.77, 18.45], [-4.73, 1.25, 19.13], [-0.02, 3.77, 7.18], [-1.61, 1.26, 8.07], [-1.6, 3.77, 9.85], [-3.19, 1.26, 10.79], [0.0, 3.77, 12.62], [-1.59, 1.26, 13.54], [-1.64, 3.77, 15.35], [-3.16, 1.26, 16.41], [-0.01, 3.77, 17.81], [-1.53, 1.25, 19.1], [-6.38, 3.77, 7.18], [-7.97, 1.26, 8.07], [-7.97, 3.77, 9.85], [-0.01, 1.26, 10.79], [-6.37, 3.77, 12.62], [-7.96, 1.26, 13.54], [-7.92, 3.77, 15.31], [-9.54, 1.26, 16.19], [-6.39, 3.77, 18.19], [-8.08, 1.25, 19.17], [-2.63, 0.04, 31.15], [-2.63, 2.45, 31.15], [-0.25, 1.25, 31.27], [-0.24, 3.76, 30.35], [-1.44, 1.25, 28.9], [-8.61, 1.25, 28.9], [-2.63, 3.76, 28.91], [-0.25, 3.76, 27.77], [-2.64, 5.02, 26.52], [-2.64, 2.51, 26.52], [-0.25, 1.25, 26.52], [-0.25, 3.76, 25.3], [-1.44, 1.25, 24.04], [-8.61, 1.25, 24.07], [-2.61, 3.76, 24.05], [-0.26, 3.76, 22.81], [-2.68, -0.0, 21.57], [-2.68, 2.51, 21.57], [-0.23, 1.25, 21.58], [-0.21, 3.76, 20.34], [-7.41, 0.04, 31.15], [-7.4, 2.45, 31.15], [-5.02, 1.25, 31.27], [-5.02, 3.76, 30.35], [-6.21, 1.25, 28.9], [-3.83, 1.25, 28.9], [-7.41, 3.76, 28.91], [-5.02, 3.76, 27.77], [-7.41, 5.02, 26.52], [-7.41, 2.51, 26.52], [-5.02, 1.25, 26.52], [-5.02, 3.76, 25.34], [-6.22, 1.25, 24.14], [-3.82, 1.25, 24.12], [-7.43, 3.76, 24.09], [-5.01, 3.76, 22.95], [-7.37, 5.02, 21.71], [-7.37, 2.51, 21.71], [-5.02, 1.25, 21.78], [-5.08, 3.76, 20.58]], "largest_force_eV_per_A": 0.05}, "run_times": ["structure search with the learned potential PET-MAD and D3 (70 atoms): 140 s on 16 vCPUs (Intel Xeon).", "r²SCAN+rVV10 relaxation of a slab in our DFT code, 5 runs (30 to 70 atoms): 36 to 415 s each on 16 vCPUs (AMD EPYC, Intel Xeon).", "r²SCAN+rVV10 single point of a slab in our DFT code, 5 runs (30 to 70 atoms): 36 to 221 s each on 16 vCPUs (AMD EPYC)."]}